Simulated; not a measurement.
{"formula": "Rb2ReO2F4", "space_group": "C2/m", "property": "effective masses", "method": {"name": "r²SCAN without spin–orbit coupling or phonons, as the bare bands' conductivity masses, averaged over each edge's carriers at 300 K", "program": "The DFT code and BoltzTraP2 26.3.1"}, "notes": ["A carrier's mass is the harmonic mean over directions.", "The distance to the next band is the least at one k-point, among the states within 0.1 eV of the edge.", "The masses are averaged over magnetic domains.", "Spin–orbit coupling on its heavy atoms can change the masses markedly.", "The moments are held in their order, which a real crystal may have lost at 300 K. Another order, even of nearly the same energy, can halve or double a heavy mass.", "Values are capped at 50 mₑ. A heavier mass is only rough, and the interpolation's noise can make it far too light.", "The remaining notes are on the crystal's structure and ground state.", "The magnetic orders were compared without spin–orbit coupling, which is strong on Re, and can change which is lowest.", "r²SCAN can choose the wrong magnetic order, or give one to a crystal that really has none."], "caution": "Some of these results are doubtful; see the notes after them.", "values": {"electron_mass_mₑ": "over 50", "electron_masses_by_direction_mₑ": {"at 12° from c": "over 50", "at 12° from the normal to the bc plane": "over 50", "along b": "over 50"}, "electron_density_of_states_mass_mₑ": 36, "effective_density_of_conduction_states_at_300_K_per_cm3": 5.4e+21, "distance_to_the_next_conduction_band_of_its_spin_eV": 0.54, "hole_mass_mₑ": "over 50", "hole_masses_by_direction_mₑ": {"along c": "over 50", "normal to the bc plane": "over 50", "along b": "over 50"}, "hole_density_of_states_mass_mₑ": 32, "effective_density_of_valence_states_at_300_K_per_cm3": 4.6e+21, "distance_to_the_next_valence_band_of_its_spin_eV": 1.59}, "structure": {"cell": {"a": 10.334, "b": 6.008, "c": 4.795, "beta": 91.27}, "sites": [["Rb", "4i", 0.3306, 0, 0.6978], ["Re", "2a", 0, 0, 0], ["O", "4i", 0.1417, 0, 0.2137], ["F", "8j", 0.0754, 0.2374, 0.7772]], "relaxed_in": "r²SCAN", "starting_structure": "a calculated one, made by putting other elements into a structure from the Materials Project or the Crystallography Open Database and relaxing it with the learned potential PET-OMat"}, "ground_state": {"method": "r²SCAN", "program": "dft", "energy_above_hull_meV_per_atom": 35, "magnetic_order": "antiferromagnetic"}, "notes_on_the_results": {"notes": ["Electrons: 480 mₑ at 12° from c, 2300 at 12° from the normal to the bc plane and 5100 along b, with a harmonic mean of 1100. Their density-of-states mass, with all bands and valleys, is 35.9 mₑ. At the edge's own wavevector, the next band of its spin lies 0.58 eV higher. Among the states within 0.1 eV of the edge, that vertical distance falls to about 0.54 eV.", "Holes: 210 mₑ along c, 580 normal to the bc plane and 630 along b, with a harmonic mean of 380. Their density-of-states mass, with all bands and valleys, is 32.2 mₑ. At the edge's own wavevector, the next band of its spin lies 1.61 eV lower. Among the states within 0.1 eV of the edge, that vertical distance falls to about 1.59 eV.", "The gap of these bands, 1.95 eV, is well under HSE06's, 3.40, so their edges may be other states than the real ones, or have other shapes.", "The magnetic cell is twice as large as the crystal's primitive cell. That folds the bands, so the next band can be the same one, brought from another wavevector.", "The remaining notes are on the crystal's structure and ground state.", "The crystal lies 35 meV per atom above another structure of this formula, one built by analogy with a form of Rb₂MoO₂F₄, in space group Cmc2_1.", "Without a U, the gap in r²SCAN of a compound with moments on an open d shell can be several times too narrow."], "on_the_method": {"known_error": "We have no test on magnets or on bands as narrow as its electrons' and holes', whose masses depend strongly on the functional, and whose real carriers often hop as small polarons."}}, "run_times": {"this_property": ["r²SCAN single point with band energies, 5 runs (18 atoms, 128 k-points, spin-polarised): from 29 s (bands at 40 k-points) to 1.9 min (bands at 320 k-points) on 16 vCPUs, summing to 4.3 min.", "BoltzTraP2, band interpolation and Boltzmann transport (18 atoms, 4 bands, 91 irreducible k-points): 3 s on 4 vCPUs (Intel Xeon).", "Together these used 68 vCPU-minutes."]}}